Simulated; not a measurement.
{"material": "amorphous Sn₅₆Zn₂₃Si₂₁ oxide", "family": "amorphous oxide semiconductors", "design": {"base": "Sn", "second": "Zn", "second_percent": 23, "third": "Si", "third_percent": 21, "fourth": null, "fourth_percent": 0}, "nominal_atomic_percent": {"O": 63.9, "Si": 7.58, "Sn": 20.22, "Zn": 8.3}, "method": "The learned potential PET-MAD-S 1.6 cooled 6 melts of about 99 atoms (starting temperature 3300 to 3700 K) at 73 to 81 K/ps, with its pressure corrected to DFT's, to 45% of their starting temperature, and then to 300 K in a few ps. r²SCAN+rVV10 then relaxed each glass's atoms and volume at 0 K. Springs kept the hot anions from pairing. So fast a quench leaves more disorder than a real glass has, and the composition may really crystallise or unmix. VASP then calculated the cells in r²SCAN+rVV10 at one k-point, without spin. A cell counts as relaxed if no force is over 0.15 eV/Å. A learned potential proposes how the ions follow a strain or a field, and directions in which it slides are pinned. That can leave one cell's modulus a fifth too high. The moduli are Voigt's averages, an upper bound. Neighbours are counted within 1.32 times the cation's usual distance to its three nearest anions, and their means are over the cations. The mean bond length averages each kind of bond's median. The formation energy is from the elements' crystals and molecules, whose runs had their own cutoff and k-meshes, with no correction. The electrons' responses are plain r²SCAN's. ε∞ is from our DFT code, by perturbation theory on a 3×3×3 mesh, with the cells as VASP had relaxed them. The ions' part of κ is VASP's, with Born charges from a finite field at one k-point. The spectrum is VASP's, of independent electrons on a 3×3×3 mesh, with the empty bands raised by HSE06's shift. Tauc's line is fitted where α is 30,000 to 200,000 per cm, and no gap is given where it ends well below the cells' lowest transitions. The index is at 633 nm, from our DFT code's ε∞, with that spectrum's dispersion.", "check_against_measurements": {"summary": "Against measurements on dense films and bulk glasses of oxides and oxynitrides, this method's mean error, and its root-mean-square error in a change, were: density 1% low and 5% (45 cases); Young's modulus 18% low and 21% (29 cases); index 1% high and 3% (34 cases); dielectric constant κ 3% low and 37% (76 cases); Tauc gap 13% low and 23% (31 cases, and 1 with no value). Over amorphous materials of all sorts, they were 1% high and 2% for 50 bond lengths, and 1% high and 13% for 53 coordination numbers. No formation energy or thermal conductivity was compared. Those cases had ε∞ from VASP's finite field at one k-point, so the index and κ with our DFT code's ε∞ haven't been compared with measurements.", "properties": {"density": {"bar": "met", "least_change_taken_as_resolved": "12%"}, "Young's modulus": {"bar": "missed, with an error in a change of 21% (23% among films), against a bar of 11% and 64% for predicting no change", "least_change_taken_as_resolved": "26%"}, "refractive index": {"bar": "missed, with an error in a change of 4.1% among films, against a bar of 3.5% and 19% for predicting no change", "least_change_taken_as_resolved": "7%"}, "dielectric constant κ": {"bar": "missed, with an error in a change of 37% (45% among films), against a bar of 15% and 90% for predicting no change", "least_change_taken_as_resolved": "57%"}, "mean bond length": {"bar": "missed, with an error in a change of 2.7% among films, against a bar of 2% and 22% for predicting no change", "least_change_taken_as_resolved": "4%"}, "mean coordination number": {"bar": "missed, with an error in a change of 13% (15% among films), against a bar of 10% and 69% for predicting no change", "least_change_taken_as_resolved": "17%"}}}, "density_g_per_cm3": {"mean": 5.493, "standard_error": 0.097, "cells": 6}, "youngs_modulus_gpa": {"mean": 103.372, "standard_error": 5.624, "cells": 6}, "refractive_index": {"mean": 1.972, "standard_error": 0.026, "cells": 4}, "static_dielectric_constant": {"mean": 12.59, "standard_error": 0.847, "cells": 4}, "tauc_gap_ev": {"mean": 2.621, "standard_error": 0.113, "cells": 4}, "mean_coordination": {"mean": 5.056, "standard_error": 0.042, "cells": 6}, "mean_bond_length_angstrom": {"mean": 1.974, "standard_error": 0.004, "cells": 6}, "formation_energy_ev_per_atom": {"mean": -1.959, "standard_error": 0.01, "cells": 6}, "reuss_lower_bound_on_youngs_modulus_gpa": 93.838, "neighbours": {"O": {"Si": {"number": 0.483, "median_distance_angstrom": 1.637}, "Sn": {"number": 1.792, "median_distance_angstrom": 2.059}, "Zn": {"number": 0.58, "median_distance_angstrom": 1.996}}, "Si": {"O": {"number": 4.067, "median_distance_angstrom": 1.637}}, "Sn": {"O": {"number": 5.658, "median_distance_angstrom": 2.059}}, "Zn": {"O": {"number": 4.49, "median_distance_angstrom": 1.996}}}, "spectrum": {"note": "Near and below the gap it includes the defect states that so fast a quench leaves.", "photon_energy_ev": [1.6, 2.1, 2.6, 3.1, 3.6, 4.1, 4.6, 5.1, 5.6], "epsilon_2": [0.0, 0.0, 0.015, 0.124, 0.345, 0.6, 0.844, 1.107, 1.339]}, "notes_on_the_results": {"remarks": ["HSE06's highest filled and lowest empty levels at Γ, which may be a defect's, lie 2.83, 2.19, 2.93, 2.35 eV apart in the cells. It puts the six levels on each side of the gap 1.19 eV further apart, on average, than r²SCAN does.", "Tauc's line is fitted to the cells' mean r²SCAN spectrum of independent electrons, raised by that much, where α is 30,000 to 200,000 cm⁻¹. α first reaches 10,000 cm⁻¹ at 3.20 eV and 100,000 cm⁻¹ at 4.70 eV.", "The cells' own indices are 1.916, 2.039, 1.978, 1.952, and those cells' mean density is 5.441 g/cm³."]}, "run_times": ["r²SCAN response to a field in our DFT code, 4 runs (97 to 102 atoms): 28 to 34 s each on one H100."]}